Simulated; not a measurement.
{"film": "RuAl", "face": "RuAl(100)", "precursor": "Ru(Me-amd)2(CO)2", "co_reactants": ["AlH3(N(CH3)3)"], "abbreviations": {"HMe-amd": "N,N'-dimethylacetamidine, C4H10N2", "Me-amd": "N,N'-dimethylacetamidinate, C4H9N2"}, "about": "A calculated cycle of thermal atomic layer deposition (ALD), in growth on one face of the film itself, so it says nothing of nucleation on another material. Its values are calculated, and use a measurement only where they say so. The precursor and the process may never have been tried, and volatility wasn't calculated. * marks an adsorbed species, (g) a gas and (s) a solid. Formulas show which atoms are joined, and no multiple bonds.", "caveat": "In rev-vdW-DF2's tests of this slab with Cl, CO and an adatom, a finer k-mesh than the energies' moved an energy of adsorption by up to 0.02 eV (0.9%), a wider cell (where the site was the same) by 0.02 eV (0.9%), and more held layers by 0.02 eV (1.2%), where the percentages are of those energies' mean size.", "series": ["Thermal ALD on RuAl(100) with AlH3(N(CH3)3), in which the metal's precursor changes", "Thermal ALD on RuAl(100) from Ru(Me-amd)2(CO)2, in which the co-reactant changes", "Thermal ALD from Ru(Me-amd)2(CO)2 and AlH3(N(CH3)3), in which the film or its face changes"], "conditions": "Ru(Me-amd)2(CO)2 at 10 Pa for 2 s, then AlH3(N(CH3)3) at 100 Pa for 10 s, each followed by 5 s in vacuum.", "method": {"slab": "The slab was cut from the crystal at rev-vdW-DF2's lattice (a = 2.993 Å), and is 8.8 Å thick, with its lowest 57% of atoms held and Al outermost. In rev-vdW-DF2 it had the lowest surface energy of 8 endings of 5 low-index faces that aren't polar, each in its smallest cell, at chemical potentials midway between those of the film's equilibria with its two neighbouring solids.", "dft": "Plane-wave PAW DFT in our DFT code. Each adsorbed fragment and each step was calculated alone on a slab about 11 to 14 Å wide. Learned potentials proposed poses and paths, and rev-vdW-DF2 gave the structures and the adsorbates' harmonic vibrations. r²SCAN+rVV10, optB88-vdW and RPBE are single points on those. optB88-vdW is close kin to rev-vdW-DF2, so their agreement shows little. RPBE has no dispersion, and can leave a molecule unbound on those structures, which acts as a false barrier to its landing, so its kinetics means little for bulky precursors.", "network": "The steps were listed by rule: the loss of each ligand, the scissions of small fragments, chosen transfers of H and of ligands, and the ways to volatile products. A step outside that list may be faster. A metal complex or silane that any of our cycles doses is taken only in the pose in which it lands, even where a step makes it on the face. Some have a form that is lower by 0.2 to about 2 eV, so such a step can be far too slow. A larger ligand breaks down only by the one or two routes that a rough search with the learned potential PET-MAD found easiest, and takes H in one order. That choice matters: for one Ru precursor, adding other cycles' carbon fragments cut the growth 7 to 600 times, and the precursor's own deposition thousands of times. The co-reactant by itself runs on all this cycle's steps, which depend on the precursor's ligands, so its own deposit, and whether growth counts as self-limited, can differ greatly between cycles on one face.", "rates": "Harmonic transition-state theory, on the adsorbates' own modes less a saddle's lowest, with those under 50 cm⁻¹ raised to that, and ideal gases with their full entropy. There's no tunnelling, and equivalent paths count once. Diffusion and a molecule's landing in its adsorbed state are assumed to have no barrier. An atom joins or leaves a solid, with no barrier, as a bare adatom. On a flat face a lone one usually lies well above the solid, so the last ligand may leave more easily at a real step or island. A metal atom can also do so with one of the face's O, as at a kink, and in a further run with one halogen. Either can give etching, which may or may not be real. Where DFT's layers of a compound film's own elements, or of Al or Zn, gather into islands, atoms also pass straight between those and the solids, which can speed etching as well as growth, though a step's values are a lone adatom's. Other atoms first have to leave theirs.", "simulation": "Our own mean-field rate equations, with 15 sites a nm² and nothing fitted to measurements, ran from the clean face for up to 100 cycles. Residues can go on building up for thousands, so even a growth that isn't marked as still changing may later fall, or stop. By-products never return, one with a metal, Si or B but no C or H leaves no faster than its vapour pressure in that functional allows (where it isn't also a reactant, and the calculated solids and 100 Pa of O2 can make it up; RPBE's is often many powers of ten above the others', and can give false etching), and the face keeps its structure. In a cycle, residues stay on top and block the face, and a solid that their chemical potentials favour is only noted. The precursor was also run by itself, on the steps that all its cycles on this face share, and once more with its metal's carbides, nitrides, oxides and phosphides free to grow and one atomic layer of the film within reach. Any carbon of its own can also become graphite, with no barrier, in a third such run, and in no other. In those three its own O, and its N except on a nitride, are crowded as its other fragments are. No other solid has a surface of its own, so the model can miss the growth of an oxide that ends a real window. The cycles ended sooner only where they repeated exactly, or were very slow to integrate. Any others are marked as still changing if their deposit varied by over 5% plus 0.005 atoms a nm² in the last 30, unless they swing. A swing's mean can depend on the time steps. The metal and each calculated compound of the film's two elements can grow, with no barrier to nucleation or to mixing, though a bare metal atom reaches a compound only through its pure solid, and one atomic layer of the earlier film can react in each cycle, or in the whole of a reactant's run by itself. Many windows rest on that depth. Bare foreign adatoms that are under 1e-20 a site name no solid, unless the face also holds islands of them, or bare carbon chains.", "crowding": "A fragment's binding weakens as in DFT's layers of it, or of one with the same two or more atoms other than H, and steeply beyond the densest, which a small cell can make too sharp for a large ligand. Any other, and NH3, is raised by the layer's spreading pressure times its van der Waals footprint, and if it's volatile by at most its binding. Any attraction in DFT's layers is left out, unless single atoms gather into islands. A gas with a calculated vapour pressure counts as volatile above 1e-4 Pa, a sharp switch that can itself start or stop the growth. Only this cycle's own layers lend their curves, so another cycle on this face may crowd the same fragment differently. A molecule that may lie on top of the layer takes almost no room, so one that evaporates slowly can pile up past a layer. A metal complex's saddle is raised as its reactants are, and any other by the mean of its two sides. There are no hydrogen bonds between unlike species, so NH3 and H2O are hindered too much. In 5678 of our rev-vdW-DF2 calculations of a fragment or a saddle in a layer of another, made after this rule was chosen, the mean rise was 0.52 eV, and 0.80 eV by this rule, whose mean error was 0.50 eV (77% of the rises' mean size). 40% of those layers were of O, CO, Cl or F, and 75% on pure metals. A full layer can jam, since a step's products need their whole size in it, which can give a false lack of growth. Growth can be very sensitive to those sizes: making one residue 7% smaller cut one cycle's a hundredfold, and giving fragments that differ only in H their own sizes, in place of one, moved some onsets by over 200 K, in several functionals alike. The model also assumes that H crowds only H, that bare metal atoms crowd only each other, that a co-reactant's own O, N, halogen, Si, B, Al or Zn species crowd only each other (but for O beside a halide or oxide precursor), and that all the rest crowd each other. In DFT's layers those groups do crowd each other. The assumption stands in for a real layer's defects and for reactions on top of it, so the groups' amounts can add up to more than a real face holds. One further run has a single group. Where a layer was calculated in two cells, and its lone fragment binds more strongly in the wider one than in the narrower, that gain is left out, as is any smaller repulsion. Once off its Al, the alane's amine is crowded with the precursor's residues, on its own layer's curve, but is raised by at most its binding."}, "checks_against_measurements": ["This model missed our pass mark against published processes (70% of each outcome right, and temperatures within 50 K, better than guessing their median and 75% in order). So did an earlier version, whose cases guided its changes. It ran at its own doses, on flat faces, and is fitted to no case, but wasn't built blind to any. Growth counted, self-limited or not, at any temperature that the paper tried, unless one foreign solid stayed favoured. The figures are rev-vdW-DF2's. Its new cases are too few for a pass. Of 6 processes that grew the metal, it grew it in 3, but all of those are just old cases with one more dose. In 6 that grew an oxide or a nitride, it grew no metal, but nothing else either. For 7 precursors, its temperatures of decomposition were a mean 219 K from the published ones (42% of the absolute temperature; +162 K with its sign), or 120 K (23%; +40 K) if their carbon can become graphite, against 85 K for guessing their median. Many of the published ones are only upper bounds, and one is disputed. On the old cases, which are no test of the changes, it grew the metal in 19 of the 24 that did (RPBE in 4, and rev-vdW-DF2 in 2 if every adsorbate crowds every other), and wrongly in 3 of the 11 that didn't. It was off by 78 K (16%; +58 K) in 18 lowest reported temperatures of growth, against 47 K for guessing, and by 267 K (50%; +255 K) in 8 of decomposition, or 126 K (24%; +37 K) with graphite, against 86 K. Temperatures outside 50 to 650 °C count as those ends, and without graphite 9 of the 15 precursors didn't decompose below 650 °C. Most of the processes that grew the metal burn the ligands of Ru, Rh or Ir, and none confirms the model's growth from a chloride, or of a silicide or an aluminide.", "Against the tabulated enthalpies of 26 whole reactions of 12 precursors (halides, carbonyls and RuO₄), for each molecule of precursor, the mean absolute error was 1.57 eV (47% of the mean size) in rev-vdW-DF2, 1.59 (47%) in r²SCAN+rVV10, 1.94 (57%) in optB88-vdW and 1.76 (52%) in RPBE. Every one was too far uphill in every method, so the methods' spread doesn't show this error. VASP repeated three of them in all but RPBE, and was a further 0.05 to 0.36 eV uphill (2% to 13% of the error). In rev-vdW-DF2, 93 differences between them of over 0.3 eV (5.1 on average) were 15% off, and 95% had the right sign. So rev-vdW-DF2 missed our pass mark (0.5 eV and 15%). For 3 that burn two precursors' ligands, the mean absolute error was 5.53 eV (8.9% of the mean size) in rev-vdW-DF2, 4.46 (7.1%) in r²SCAN+rVV10, 5.67 (9.1%) in optB88-vdW and 4.88 (7.8%) in RPBE. So rev-vdW-DF2 missed our pass mark (the same).", "Against 15 barriers of small molecules on Ru, Rh, Ir and NiAl, derived from measurements (three are those of functionals that match molecular beams, one of them RPBE), the mean absolute error was 0.41 eV (46% of the mean size) in rev-vdW-DF2, 0.50 (55%) in r²SCAN+rVV10, 0.35 (39%) in optB88-vdW and 0.16 (18%) in RPBE. On average rev-vdW-DF2 put the 7 from the gas 0.56 eV (77%) too low, the 5 splittings on the surface 0.29 eV (31%) too low and the 3 recombinations 0.28 eV (22%) too high. In rev-vdW-DF2, 29 differences between them of over 0.2 eV (0.87 on average) were 58% off, and 86% had the right sign. So rev-vdW-DF2 missed our pass mark (0.2 eV and 25%, with differences under 50% off and 85% right in sign). RPBE met it. Trends between faces are barely tested. No measured case had a halogen, a precursor or a large ligand, or was on Mo or a silicide.", "Against 9 binding energies of H, O and small molecules on Ru, Rh and Ir, derived from measurements, the mean absolute error was 0.33 eV (29% of the mean size) in rev-vdW-DF2, 0.49 (43%) in r²SCAN+rVV10, 0.33 (29%) in optB88-vdW and 0.29 (25%) in RPBE. In rev-vdW-DF2, all of them were too strong. RPBE's error is mostly that of NH₃ and two alkanes, which it binds too weakly or not at all. In rev-vdW-DF2, 7 differences between them of over 0.2 eV (0.61 on average) were 25% off, and 100% had the right sign. So rev-vdW-DF2 missed our pass mark (0.2 eV and 25%, with differences under 50% off and 85% right in sign). Trends between faces are barely tested. No measured case had a halogen, a precursor or a large ligand, or was on Mo or a compound."], "this_network": {"fragments": 95, "steps": {"with a saddle": 145, "with no saddle on their lowest proposed path": 3, "with an estimated top": 2, "left out for want of a value": 1}, "layers": 20, "left_out": ["Ru(Me-amd)2(CO)2* + H* → Ru(Me-amd)(CO)2* + HMe-amd*"]}, "how_steps_are_given": "Each functional's list is the reaction energy and the barrier (electronic, in eV), and log10 of the rate constant per second at 200, 300 and 400 °C. All are for the bare face, and count from reactants that lie apart, so crowding changes them. A rate is the constant times each reactant's coverage, and a landing's is for one site at its dose's pressure. The bonds and the prefactor are rev-vdW-DF2's, and the prefactor goes with the electronic barrier at 300 °C. The lists of fastest steps rank only scissions, chosen transfers and desorption, and not additions or most other reverse steps, which may be faster.", "cycle": {"simulation": "rev-vdW-DF2's at 375 °C", "outcome": "unlimited growth, off the film's composition, with solid C favoured; the co-reactant by itself, from the clean face, goes on depositing its own metal", "its last cycle's balance for each Ru atom, to two figures, without traces but with side reactions, which an endless supply of gas can make huge": "Ru(Me-amd)2(CO)2(g) + 1.3e+06 AlH3(N(CH3)3)(g) → 0.1 Ru4Al13(s) + 0.58 RuAl6(s) + 300000 Al(s) + 960000 AlH3(g) + 1.3e+06 N(CH3)3(g) + 1.8 CH3CHNCH3(g) + 0.7 CH3NCH2(g) + 0.14 CH2CNH(g) + 0.089 CH2NH(g) + 0.17 C2H2(g) + 0.35 HCN(g) + 1.6 CO(g) + 450000 H2(g) + 0.36 CH4(g) + 0.88 NH3(g) + 0.36 H2O(g)", "route": "One closed route along that cycle's net flows, for one unit of RuAl6. Others run beside it, so its net reaction needn't be the balance.", "net": {"reaction": "Ru(Me-amd)2(CO)2(g) + 6 AlH3(N(CH3)3)(g) → RuAl6(s) + 6 N(CH3)3(g) + 2 CH3CHNCH3(g) + CH3NCH2(g) + 2 CO(g) + 7 H2(g) + NH3(g)", "electronic energy, and free energy at 200, 300 and 400 °C with each gas at 1 bar, in eV": {"rev-vdW-DF2": [0.27, -7.49, -9.03, -10.57], "r²SCAN+rVV10": [0.34, -7.42, -8.96, -10.5], "optB88-vdW": [1.47, -6.29, -7.83, -9.37], "RPBE": [-2.33, -10.1, -11.63, -13.18]}, "agreement": "The functionals agree on the sign at 300 °C, where they differ by up to 3.80 eV, or 41% of its mean size.", "by_other_methods": {"about": "Enthalpy at 298 K, partly from measurement. The gases and the solid's free atoms are in each method, in Gaussians, with rev-vdW-DF2's vibrations. The atoms condense by their elements' measured enthalpies of sublimation (CRC Handbook, 2000), and a compound forms from its elements in rev-vdW-DF2. It has no spin–orbit coupling, whose lowering of a heavy atom would put deposition further downhill. No rate or simulation uses it. Against the tabulated enthalpies of 12 reductions of gaseous halides and oxides by H₂, the mean absolute error was 0.46 eV (20% of the mean size) in ωB97M-V, 0.55 (23%) in ωB97M(2) and 0.35 (15%) in CCSD(T). So ωB97M-V missed our pass mark (0.5 eV and 15%). On the 26 reactions by which the slabs' methods were checked, the mean absolute error was 0.72 eV (21% of the mean size) in ωB97M-V, 0.85 (25%) in ωB97M(2) and 0.32 (9.4%) in CCSD(T). On the 3 that burn ligands, the mean absolute error was 1.68 eV (2.7% of the mean size) in ωB97M-V, 1.68 (2.7%) in ωB97M(2) and 0.32 (2.1%) in CCSD(T) (on the 1 that gave a value). No scored case had Rh or Ir.", "enthalpy_at_25_°C_eV": {"CCSD(T)": -0.05, "ωB97M-V": -0.14, "ωB97M(2)": 0.65}}}, "doses": [{"dose": "Ru(Me-amd)2(CO)2", "sum": "Ru(Me-amd)2(CO)2(g) + H* → Ru(CO)* + 2 CH3CHNCH3(g) + CH3NCH2(g) + CO(g) + N*", "steps": [{"step": "Ru(Me-amd)2(CO)2(g) → Ru(Me-amd)2(CO)2*", "rev-vdW-DF2": [-2.19, 0.0, 3.6, 3.6, 3.6], "r²SCAN+rVV10": [-2.23, 0.0, 3.6, 3.6, 3.6], "optB88-vdW": [-2.43, 0.0, 3.6, 3.6, 3.6], "RPBE": [-0.07, 0.0, -4.8, -4.8, -4.8]}, {"step": "Ru(Me-amd)2(CO)2* → Ru(Me-amd)2(CO)* + CO*", "note": "Its top is the highest of several saddles.", "rev-vdW-DF2": [-2.17, 0.93, 3.4, 5.1, 6.4], "r²SCAN+rVV10": [-2.27, 0.84, 4.5, 6.0, 7.1], "optB88-vdW": [-2.14, 0.99, 2.8, 4.6, 5.9], "RPBE": [-1.94, 1.03, 2.4, 4.3, 5.7], "bonds_at_the_saddle": "Ru–C 2.81 Å", "log10_prefactor": 13.3}, {"step": "Ru(Me-amd)2(CO)* → Ru(Me-amd)(CO)* + Me-amd*", "rev-vdW-DF2": [-0.76, 0.39, 9.6, 10.3, 10.8], "r²SCAN+rVV10": [-0.59, 0.56, 7.8, 8.8, 9.5], "optB88-vdW": [-0.8, 0.35, 10.1, 10.7, 11.1], "RPBE": [-1.14, 0.26, 11.0, 11.5, 11.8], "bonds_at_the_saddle": "Ru–N 2.96 Å", "log10_prefactor": 13.7}, {"step": "Ru(Me-amd)(CO)* → Ru(CO)* + Me-amd*", "rev-vdW-DF2": [0.06, 0.8, 4.7, 6.2, 7.3], "r²SCAN+rVV10": [0.27, 0.83, 4.4, 6.0, 7.1], "optB88-vdW": [0.0, 0.72, 5.6, 7.0, 7.9], "RPBE": [-0.52, 0.55, 7.3, 8.4, 9.2], "bonds_at_the_saddle": "Ru–N 3.81 Å", "log10_prefactor": 13.3}, {"step": "Me-amd* → CH3CNCH3* + CH3N*", "times": "2", "rev-vdW-DF2": [0.78, 1.19, 0.7, 2.8, 4.2], "r²SCAN+rVV10": [0.95, 1.43, -1.8, 0.7, 2.4], "optB88-vdW": [0.7, 1.1, 1.7, 3.6, 4.9], "RPBE": [0.81, 1.4, -1.6, 0.9, 2.6], "bonds_at_the_saddle": "N–C 2.00 Å", "log10_prefactor": 13.2}, {"step": "CH3N* → CH2N* + H*", "rev-vdW-DF2": [0.3, 0.55, 8.1, 8.9, 9.5], "r²SCAN+rVV10": [0.51, 0.72, 6.4, 7.5, 8.3], "optB88-vdW": [0.21, 0.51, 8.6, 9.3, 9.8], "RPBE": [0.07, 0.45, 9.1, 9.8, 10.2], "bonds_at_the_saddle": "C–H 1.69 Å", "log10_prefactor": 13.8}, {"step": "CH2N* → CH2* + N*", "rev-vdW-DF2": [0.17, 1.71, -4.6, -1.6, 0.6], "r²SCAN+rVV10": [0.3, 1.86, -6.2, -2.9, -0.6], "optB88-vdW": [0.1, 1.69, -4.4, -1.4, 0.7], "RPBE": [0.27, 1.91, -6.7, -3.3, -0.9], "bonds_at_the_saddle": "C–N 2.26 Å", "log10_prefactor": 13.5}, {"step": "CO* → CO(g)", "rev-vdW-DF2": [0.86, 0.86, 6.8, 8.2, 9.2], "r²SCAN+rVV10": [0.86, 0.86, 6.7, 8.2, 9.1], "optB88-vdW": [0.88, 0.88, 6.6, 8.0, 9.0], "RPBE": [0.59, 0.59, 9.6, 10.5, 11.1], "log10_prefactor": 15.7}, {"step": "CH2* → CH* + H*", "rev-vdW-DF2": [0.54, 1.45, -1.0, 1.5, 3.2], "r²SCAN+rVV10": [0.58, 1.44, -0.9, 1.5, 3.3], "optB88-vdW": [0.58, 1.54, -2.0, 0.7, 2.5], "RPBE": [0.6, 1.62, -2.8, 0.0, 2.0], "bonds_at_the_saddle": "C–H 1.90 Å", "log10_prefactor": 14.2}, {"step": "CH3CNCH3* + H* → CH3CHNCH3*", "times": "2", "rev-vdW-DF2": [0.0, 0.44, 7.7, 8.5, 9.0], "r²SCAN+rVV10": [-0.06, 0.42, 7.9, 8.6, 9.2], "optB88-vdW": [0.06, 0.49, 7.1, 8.0, 8.6], "RPBE": [0.21, 0.56, 6.4, 7.4, 8.1], "bonds_at_the_saddle": "C–H 1.59 Å", "log10_prefactor": 12.3}, {"step": "CH3CHNCH3* → CH3CHNCH3(g)", "times": "2", "rev-vdW-DF2": [1.43, 1.43, 3.4, 5.9, 7.7], "r²SCAN+rVV10": [4.4, 6.8, 8.4], "optB88-vdW": [1.54, 1.54, 2.2, 5.0, 6.9], "RPBE": [0.52, 0.52, 13.0, 13.1, 13.1], "log10_prefactor": 18.5}, {"step": "CH3N* + CH* → CH3NCH*", "rev-vdW-DF2": [-0.66, 0.77, 5.1, 6.6, 7.6], "r²SCAN+rVV10": [-0.66, 0.85, 4.3, 5.9, 7.0], "optB88-vdW": [-0.68, 0.74, 5.5, 6.9, 7.9], "RPBE": [-0.9, 0.78, 5.0, 6.5, 7.5], "bonds_at_the_saddle": "C–N 2.30 Å", "log10_prefactor": 13.4}, {"step": "CH3NCH* + H* → CH3NCH2*", "rev-vdW-DF2": [-0.14, 0.37, 9.1, 9.8, 10.2], "r²SCAN+rVV10": [-0.22, 0.34, 9.5, 10.0, 10.4], "optB88-vdW": [-0.08, 0.42, 8.6, 9.3, 9.8], "RPBE": [0.02, 0.47, 8.0, 8.9, 9.4], "bonds_at_the_saddle": "C–H 1.63 Å", "log10_prefactor": 13.0}, {"step": "CH3NCH2* → CH3NCH2(g)", "rev-vdW-DF2": [1.63, 1.63, 1.0, 3.9, 5.9], "r²SCAN+rVV10": [1.56, 1.56, 1.7, 4.5, 6.4], "optB88-vdW": [1.72, 1.72, 0.0, 3.1, 5.2], "RPBE": [0.91, 0.91, 8.7, 10.2, 11.3], "log10_prefactor": 18.2}]}, {"dose": "AlH3(N(CH3)3)", "sum": "6 AlH3(N(CH3)3)(g) + Ru(CO)* + N* → RuAl6(s) + 6 N(CH3)3(g) + CO(g) + 7 H2(g) + NH3(g) + H*", "steps": [{"step": "AlH3(N(CH3)3)(g) → AlH3(N(CH3)3)*", "times": "6", "rev-vdW-DF2": [-2.11, 0.0, 4.9, 4.9, 4.9], "r²SCAN+rVV10": [-2.33, 0.0, 4.9, 4.9, 4.9], "optB88-vdW": [-2.07, 0.0, 4.9, 4.9, 4.9], "RPBE": [-1.28, 0.0, 4.9, 4.9, 4.9]}, {"step": "AlH3(N(CH3)3)* → AlH3* + N(CH3)3*", "times": "6", "rev-vdW-DF2": [0.11, 0.75, 6.8, 8.1, 9.0], "r²SCAN+rVV10": [0.17, 0.89, 5.4, 6.9, 8.0], "optB88-vdW": [0.09, 0.74, 6.9, 8.2, 9.0], "RPBE": [0.17, 0.61, 8.3, 9.3, 10.0], "bonds_at_the_saddle": "Al–N 4.18 Å", "log10_prefactor": 14.7}, {"step": "N(CH3)3* → N(CH3)3(g)", "times": "6", "rev-vdW-DF2": [0.99, 0.99, 7.2, 8.8, 9.9], "r²SCAN+rVV10": [1.07, 1.07, 6.4, 8.1, 9.3], "optB88-vdW": [1.05, 1.05, 6.6, 8.3, 9.5], "RPBE": [0.17, 0.17, 13.0, 13.1, 13.1], "log10_prefactor": 17.5}, {"step": "AlH3* → AlH2* + H*", "times": "6", "rev-vdW-DF2": [0.36, 0.83, 4.9, 6.3, 7.3], "r²SCAN+rVV10": [0.65, 1.09, 2.2, 4.1, 5.5], "optB88-vdW": [0.33, 0.84, 4.8, 6.3, 7.3], "RPBE": [0.28, 0.8, 5.2, 6.6, 7.6], "bonds_at_the_saddle": "Al–H 3.27 Å", "log10_prefactor": 13.6}, {"step": "AlH2* → AlH* + H*", "times": "6", "rev-vdW-DF2": [0.51, 0.82, 4.4, 5.9, 7.0], "r²SCAN+rVV10": [0.71, 1.06, 1.9, 3.8, 5.2], "optB88-vdW": [0.47, 0.75, 5.2, 6.6, 7.5], "RPBE": [0.43, 0.86, 4.0, 5.6, 6.7], "bonds_at_the_saddle": "Al–H 3.61 Å", "log10_prefactor": 13.1}, {"step": "Ru(CO)* → Ru* + CO*", "rev-vdW-DF2": [1.42, 1.91, -8.1, -4.6, -2.2], "r²SCAN+rVV10": [1.49, 1.99, -9.0, -5.4, -2.8], "optB88-vdW": [1.35, 1.91, -8.1, -4.6, -2.2], "RPBE": [1.37, 2.17, -10.9, -7.0, -4.2], "bonds_at_the_saddle": "Ru–C 3.42 Å", "log10_prefactor": 12.2}, {"step": "AlH* → Al* + H*", "times": "6", "rev-vdW-DF2": [0.35, 0.68, 5.4, 6.7, 7.6], "r²SCAN+rVV10": [0.51, 0.93, 2.8, 4.5, 5.8], "optB88-vdW": [0.31, 0.61, 6.2, 7.3, 8.1], "RPBE": [0.26, 0.7, 5.2, 6.6, 7.5], "bonds_at_the_saddle": "Al–H 3.46 Å", "log10_prefactor": 12.7}, {"step": "CO* → CO(g)", "values": "as above"}, {"step": "2 H* → H2*", "times": "7", "rev-vdW-DF2": [0.34, 1.19, 0.7, 2.8, 4.3], "r²SCAN+rVV10": [0.15, 1.0, 2.8, 4.5, 5.8], "optB88-vdW": [0.44, 1.35, -1.0, 1.4, 3.2], "RPBE": [0.33, 1.31, -0.6, 1.8, 3.5], "bonds_at_the_saddle": "H–H 1.11 Å", "log10_prefactor": 13.3}, {"step": "H2* → H2(g)", "times": "7", "rev-vdW-DF2": [0.05, 0.05, 11.7, 11.7, 11.6], "r²SCAN+rVV10": [0.04, 0.04, 11.8, 11.7, 11.6], "optB88-vdW": [0.06, 0.06, 11.6, 11.6, 11.5], "RPBE": [-0.01, 0.0, 12.3, 12.1, 12.0], "log10_prefactor": 12.1}, {"step": "Ru* → Ru(s)", "reaction_energy_eV": {"rev-vdW-DF2": -1.54, "r²SCAN+rVV10": -1.83, "optB88-vdW": -1.37, "RPBE": -1.11}}, {"step": "1/6 Ru(s) + Al* → 1/6 RuAl6(s)", "times": "6", "reaction_energy_eV": {"rev-vdW-DF2": -1.14, "r²SCAN+rVV10": -1.45, "optB88-vdW": -1.07, "RPBE": -1.1}}, {"step": "NH3* → NH3(g)", "rev-vdW-DF2": [0.91, 0.91, 6.5, 7.9, 9.0], "r²SCAN+rVV10": [1.0, 1.0, 5.5, 7.2, 8.3], "optB88-vdW": [0.92, 0.92, 6.4, 7.9, 8.9], "RPBE": [0.57, 0.57, 10.2, 11.0, 11.5], "log10_prefactor": 16.0}, {"step": "NH* + H* → NH2*", "rev-vdW-DF2": [-0.66, 0.84, 4.6, 6.1, 7.2], "r²SCAN+rVV10": [-0.81, 0.77, 5.4, 6.7, 7.7], "optB88-vdW": [-0.58, 0.96, 3.4, 5.1, 6.3], "RPBE": [-0.77, 0.81, 4.9, 6.3, 7.4], "bonds_at_the_saddle": "N–H 1.50 Å", "log10_prefactor": 13.5}, {"step": "NH2* + OH* → NH3* + O*", "rev-vdW-DF2": [0.45, 0.45, 9.1, 10.1, 10.8], "r²SCAN+rVV10": [0.44, 0.44, 9.1, 10.1, 10.8], "optB88-vdW": [0.43, 0.43, 9.2, 10.2, 10.9], "RPBE": [0.43, 0.43, 9.2, 10.2, 10.9], "bonds_at_the_saddle": "N–H 1.35 Å, H–O 1.21 Å", "log10_prefactor": 14.0}, {"step": "H* + O* → OH*", "times": "2", "rev-vdW-DF2": [-0.07, 0.89, 3.7, 5.3, 6.4], "r²SCAN+rVV10": [-0.29, 0.73, 5.3, 6.6, 7.5], "optB88-vdW": [0.07, 1.06, 1.8, 3.7, 5.1], "RPBE": [-0.08, 0.95, 2.9, 4.7, 5.9], "bonds_at_the_saddle": "O–H 1.38 Å", "log10_prefactor": 13.0}, {"step": "OH* + N* → NH* + O*", "rev-vdW-DF2": [-0.21, 0.45, 8.5, 9.2, 9.6], "r²SCAN+rVV10": [-0.21, 0.41, 8.9, 9.5, 9.9], "optB88-vdW": [-0.29, 0.43, 8.7, 9.3, 9.8], "RPBE": [-0.12, 0.6, 6.8, 7.8, 8.5], "bonds_at_the_saddle": "N–H 1.43 Å, H–O 1.13 Å", "log10_prefactor": 13.1}]}]}, "competing_reactions": {"fastest_steps_of_each_reactant_and_ligand": {"Ru(Me-amd)2(CO)2*": [{"step": "Ru(Me-amd)2(CO)2* → Ru(Me-amd)2(CO)* + CO*", "values": "as above"}, {"step": "Ru(Me-amd)2(CO)2* → Ru(Me-amd)(CO)2* + Me-amd*", "rev-vdW-DF2": [-3.64, 1.0, 1.9, 3.8, 5.1], "r²SCAN+rVV10": [-3.81, 1.0, 2.0, 3.8, 5.1], "optB88-vdW": [-3.5, 0.98, 2.2, 4.0, 5.3], "RPBE": [-3.47, 0.79, 4.1, 5.6, 6.7], "bonds_at_the_saddle": "Ru–N 2.28 Å", "log10_prefactor": 12.6}, {"step": "Ru(Me-amd)2(CO)2* → Ru(Me-amd)2(CO)2(g)", "rev-vdW-DF2": [2.19, 2.19, -1.2, 2.9, 5.7], "r²SCAN+rVV10": [2.23, 2.23, -1.6, 2.5, 5.3], "optB88-vdW": [2.43, 2.43, -3.7, 0.8, 3.9], "RPBE": [0.07, 0.07, 13.0, 13.1, 13.1], "log10_prefactor": 22.1}], "AlH3(N(CH3)3)*": [{"step": "AlH3(N(CH3)3)* → AlH3* + N(CH3)3*", "values": "as above"}, {"step": "AlH3(N(CH3)3)* → AlH2(N(CH3)3)* + H*", "rev-vdW-DF2": [0.66, 0.88, 4.6, 6.1, 7.2], "r²SCAN+rVV10": [0.79, 1.01, 3.2, 5.0, 6.2], "optB88-vdW": [0.63, 0.86, 4.7, 6.3, 7.3], "RPBE": [0.59, 0.84, 5.0, 6.5, 7.5], "bonds_at_the_saddle": "Al–H 3.76 Å", "log10_prefactor": 13.9}, {"step": "AlH3(N(CH3)3)* → AlH3(N(CH3)3)(g)", "rev-vdW-DF2": [2.11, 2.11, -3.4, 0.4, 3.0], "r²SCAN+rVV10": [2.33, 2.33, -5.8, -1.6, 1.3], "optB88-vdW": [2.07, 2.07, -3.0, 0.7, 3.2], "RPBE": [1.28, 1.28, 5.4, 7.7, 9.2], "log10_prefactor": 18.9}], "Me-amd*": [{"step": "Me-amd* → CH3CNCH3* + CH3N*", "values": "as above"}, {"step": "Me-amd* → CH3NC(CH3)NCH2* + H*", "rev-vdW-DF2": [0.43, 1.59, -2.8, -0.2, 1.7], "r²SCAN+rVV10": [0.69, 1.66, -3.6, -0.9, 1.1], "optB88-vdW": [0.34, 1.67, -3.7, -0.9, 1.1], "RPBE": [0.48, 1.75, -4.6, -1.6, 0.5], "bonds_at_the_saddle": "C–H 1.50 Å", "log10_prefactor": 13.8}], "CO*": [{"step": "CO* → CO(g)", "values": "as above"}, {"step": "CO* → C* + O*", "rev-vdW-DF2": [-0.47, 0.68, 4.5, 5.7, 6.5], "r²SCAN+rVV10": [-0.29, 0.87, 2.5, 4.0, 5.1], "optB88-vdW": [-0.59, 0.61, 5.3, 6.3, 7.0], "RPBE": [-0.27, 1.0, 1.1, 2.9, 4.1], "bonds_at_the_saddle": "C–O 2.13 Å", "log10_prefactor": 11.7}], "N(CH3)3*": [{"step": "N(CH3)3* → N(CH3)3(g)", "values": "as above"}, {"step": "N(CH3)3* → CH3N(CH2)CH3* + H*", "rev-vdW-DF2": [-0.06, 1.38, -0.6, 1.7, 3.3], "r²SCAN+rVV10": [0.17, 1.44, -1.1, 1.3, 3.0], "optB88-vdW": [-0.16, 1.45, -1.3, 1.1, 2.8], "RPBE": [-0.04, 1.52, -2.0, 0.5, 2.3], "bonds_at_the_saddle": "C–H 1.48 Å", "log10_prefactor": 13.9}]}, "the_precursor_alone": {"about": "One dose and purge of the precursor on the clean face at 400 °C, in rev-vdW-DF2's simulation.", "gases_given_off_less_taken_up_per_nm2": {"CH3CHNCH3(g)": 5.2, "Ru(Me-amd)2(CO)2(g)": -3.2, "CO(g)": 3.2, "NH3(g)": 1.9, "CH2NH(g)": 1.7, "C2H2(g)": 1.5, "C2H4(g)": 1.3}, "left_on_each_nm2": {"Ru(CO)*": 2.9, "N*": 2.0, "CHCN*": 0.87, "Ru(CO)2*": 0.16}, "one_of_its_routes": "Ru(Me-amd)2(CO)2(g) → Ru(CO)* + 8/5 CH3CHNCH3(g) + 2 CH2NH(g) + 1/5 C2H2(g) + 2/5 CHCN* + CO(g)", "steps": [{"step": "Ru(Me-amd)2(CO)2(g) → Ru(Me-amd)2(CO)2*", "values": "as above"}, {"step": "Ru(Me-amd)2(CO)2* → Ru(Me-amd)2(CO)* + CO*", "values": "as above"}, {"step": "Ru(Me-amd)2(CO)* → Ru(Me-amd)(CO)* + Me-amd*", "values": "as above"}, {"step": "Ru(Me-amd)(CO)* → Ru(CO)* + Me-amd*", "values": "as above"}, {"step": "Me-amd* → CH3NC(CH3)NCH2* + H*", "times": "2/5", "values": "as above"}, {"step": "CH3NC(CH3)NCH2* → CH3NC(CH3)NCH* + H*", "times": "2/5", "rev-vdW-DF2": [0.93, 1.47, -0.6, 1.9, 3.6], "r²SCAN+rVV10": [1.0, 1.57, -1.7, 1.0, 2.9], "optB88-vdW": [0.94, 1.47, -0.6, 1.9, 3.6], "RPBE": [1.12, 1.51, -1.1, 1.5, 3.3], "bonds_at_the_saddle": "C–H 1.92 Å", "log10_prefactor": 14.8}, {"step": "Me-amd* → CH3CNCH3* + CH3N*", "times": "8/5", "values": "as above"}, {"step": "CH3NC(CH3)NCH* → CH3NC(CH3)N* + CH*", "times": "2/5", "rev-vdW-DF2": [-0.21, 1.03, 3.1, 5.0, 6.3], "r²SCAN+rVV10": [-0.15, 1.1, 2.4, 4.4, 5.8], "optB88-vdW": [-0.28, 0.97, 3.8, 5.5, 6.7], "RPBE": [-0.37, 0.91, 4.4, 6.0, 7.2], "bonds_at_the_saddle": "C–N 2.25 Å", "log10_prefactor": 14.0}, {"step": "CH3NC(CH3)N* → CH3NC(CH2)N* + H*", "times": "2/5", "rev-vdW-DF2": [-0.1, 1.26, 0.1, 2.2, 3.6], "r²SCAN+rVV10": [0.01, 1.25, 0.2, 2.2, 3.7], "optB88-vdW": [-0.14, 1.34, -0.8, 1.4, 3.0], "RPBE": [0.09, 1.53, -2.8, -0.3, 1.6], "bonds_at_the_saddle": "C–H 1.55 Å", "log10_prefactor": 13.2}, {"step": "CH3NC(CH2)N* → CH2CN* + CH3N*", "times": "2/5", "rev-vdW-DF2": [0.88, 1.36, -0.1, 2.3, 4.1], "r²SCAN+rVV10": [1.0, 1.55, -2.1, 0.7, 2.6], "optB88-vdW": [0.82, 1.26, 1.0, 3.2, 4.8], "RPBE": [0.93, 1.18, 1.8, 3.9, 5.4], "bonds_at_the_saddle": "C–N 2.07 Å", "log10_prefactor": 14.3}, {"step": "CH2CN* → CHCN* + H*", "times": "2/5", "rev-vdW-DF2": [0.45, 1.5, -0.4, 2.2, 4.0], "r²SCAN+rVV10": [0.63, 1.51, -0.5, 2.1, 3.9], "optB88-vdW": [0.34, 1.52, -0.6, 2.0, 3.8], "RPBE": [0.16, 1.3, 1.8, 4.0, 5.5], "bonds_at_the_saddle": "C–H 1.53 Å", "log10_prefactor": 15.4}, {"step": "CO* → CO(g)", "values": "as above"}, {"step": "2 CH* → C2H2*", "times": "1/5", "rev-vdW-DF2": [-0.87, 0.91, 2.8, 4.5, 5.7], "r²SCAN+rVV10": [-0.76, 0.92, 2.6, 4.4, 5.6], "optB88-vdW": [-1.01, 0.93, 2.5, 4.3, 5.5], "RPBE": [-1.04, 1.05, 1.2, 3.2, 4.6], "bonds_at_the_saddle": "C–C 2.32 Å", "log10_prefactor": 12.5}, {"step": "C2H2* → C2H2(g)", "times": "1/5", "rev-vdW-DF2": [1.75, 1.75, -1.6, 1.5, 3.7], "r²SCAN+rVV10": [1.64, 1.64, -0.4, 2.5, 4.6], "optB88-vdW": [1.84, 1.84, -2.5, 0.8, 3.1], "RPBE": [1.39, 1.39, 2.2, 4.7, 6.4], "log10_prefactor": 17.0}, {"step": "CH3CNCH3* + H* → CH3CHNCH3*", "times": "8/5", "values": "as above"}, {"step": "CH3CHNCH3* → CH3CHNCH3(g)", "times": "8/5", "values": "as above"}, {"step": "CH3N* + H* → CH3NH*", "times": "2", "rev-vdW-DF2": [-0.61, 0.78, 5.7, 7.2, 8.2], "r²SCAN+rVV10": [-0.77, 0.7, 6.6, 7.9, 8.8], "optB88-vdW": [-0.54, 0.9, 4.5, 6.1, 7.3], "RPBE": [-0.75, 0.71, 6.5, 7.8, 8.7], "bonds_at_the_saddle": "N–H 1.50 Å", "log10_prefactor": 14.1}, {"step": "CH3NH* → CH2NH* + H*", "times": "2", "rev-vdW-DF2": [0.62, 0.3, 2.6, 4.1], "r²SCAN+rVV10": [0.87, 1.46, -1.0, 1.4, 3.2], "optB88-vdW": [0.53, 1.32, 0.5, 2.7, 4.2], "RPBE": [0.66, 1.35, 0.2, 2.4, 4.0], "bonds_at_the_saddle": "C–H 1.92 Å", "log10_prefactor": 14.3}, {"step": "CH2NH* → CH2NH(g)", "times": "2", "rev-vdW-DF2": [1.74, 1.74, -0.4, 2.7, 4.9], "r²SCAN+rVV10": [1.69, 1.69, 0.2, 3.2, 5.3], "optB88-vdW": [1.82, 1.82, -1.2, 2.1, 4.4], "RPBE": [1.18, 1.18, 5.6, 7.7, 9.1], "log10_prefactor": 18.1}]}, "by_thermodynamics": {"about": "Each reactant's most favourable overall reaction by itself or with the film, whatever its rate, among the calculated solids and this network's gases, by rev-vdW-DF2's free energy at 300 °C.", "Ru(Me-amd)2(CO)2": {"reaction": "16/3 RuAl(s) + Ru(Me-amd)2(CO)2(g) → 2/3 Al2O3(s) + 4 AlN(s) + 19/3 Ru(s) + 11/2 C(s) + 9/2 CH4(g)", "electronic energy, and free energy at 200, 300 and 400 °C with each gas at 1 bar, in eV": {"rev-vdW-DF2": [-15.93, -17.2, -17.38, -17.55], "r²SCAN+rVV10": [-16.79, -18.06, -18.25, -18.41], "optB88-vdW": [-17.0, -18.27, -18.45, -18.62], "RPBE": [-12.39, -13.67, -13.85, -14.01]}, "agreement": "The functionals agree on the sign at 300 °C, where they differ by up to 4.60 eV, or 27% of its mean size."}, "AlH3(N(CH3)3)": {"reaction": "AlH3(N(CH3)3)(g) → AlN(s) + 3 CH4(g)", "electronic energy, and free energy at 200, 300 and 400 °C with each gas at 1 bar, in eV": {"rev-vdW-DF2": [-4.87, -5.97, -6.21, -6.44], "r²SCAN+rVV10": [-5.29, -6.39, -6.63, -6.86], "optB88-vdW": [-4.94, -6.04, -6.27, -6.5], "RPBE": [-4.98, -6.09, -6.32, -6.55]}, "agreement": "The functionals agree on the sign at 300 °C, where they differ by up to 0.42 eV, or 7% of its mean size."}}, "decomposition_in_the_gas": {"method": "Single points in Gaussian bases in our DFT code, on PBE0-D3(BJ) structures, for the single steps that a search with the learned potential OrbMol-v2 found likeliest. Saddles have transition-state theory's rates, and bonds that break without one a ceiling, from rejoining at every collision. The rates are for 10 Pa of the vapour in 100 Pa of N2, and are forward ones alone, so less is lost where the products rejoin. Surfaces, chains and routes of several steps aren't counted, and can be far faster. Against 5 measured rates of silanes' and aluminium alkyls' eliminations at high pressure, the rates were off by a mean factor of 18.1 in ωB97M-V, 19.8 in PBE0-D3(BJ) and 86.0 in r²SCAN-D4. As free-energy barriers, in ωB97M-V, 8 differences between them of over 0.2 eV (0.68 on average) were 29% off, and 100% had the right sign. So ωB97M-V missed our pass mark (tenfold, with differences under 50% off and 85% right in sign). No transition metal's rate was checked, nor the slowing at low pressure. These rates aren't in the simulation.", "Ru(Me-amd)2(CO)2": {"fastest_at_400_°C": "Ru(Me-amd)2(CO)2 → Ru(Me-amd)2(CO) + CO", "log10 of a ceiling on the calculated channels' forward rate per second at 200, 300 and 400 °C": {"ωB97M-V": [0.5, 3.6, 5.7], "PBE0-D3(BJ)": [-1.7, 1.6, 4.0], "r²SCAN-D4": [-1.7, 2.1, 3.8], "ωB97M(2)": [-1.5, 2.0, 4.4], "CCSD(T)": [-0.5, 2.7, 5.0]}}, "AlH3(N(CH3)3)": {"fastest_at_400_°C": "AlH3(N(CH3)3) → AlH3 + N(CH3)3", "log10 of a ceiling on the calculated channels' forward rate per second at 200, 300 and 400 °C": {"ωB97M-V": [2.3, 4.2, 5.3], "PBE0-D3(BJ)": [2.3, 4.2, 5.3], "r²SCAN-D4": [2.0, 4.1, 5.2], "ωB97M(2)": [2.2, 4.2, 5.3], "CCSD(T)": [2.1, 4.1, 5.3]}}}}, "simulated_growth": {"about": "Simulated every 25 °C. Growth is the metal's atoms a nm² in the last cycle, and counts from 0.15. It's unlimited, as in chemical vapour deposition, if it's over 30 or if a dose of the precursor by itself still deposits over a quarter as much after 200 to 1,900 s of it, on the shared steps, which lack any traps or routes that this cycle's add. That deposit may then still be changing, by tenfold or more. What one reactant deposits otherwise is named at about that share, and etching is a net loss of the metal. Such rates assume an endless supply of gas. Self-limited growth needn't be saturated, since the cycle may clear the residues that stop a reactant by itself. A window is where growth is self-limited, the metal's share of the deposit is within 9 at.% of the film's, the precursor doesn't go on depositing with its residues, and no foreign solid is named. One is named only if it's favoured at the end of every dose (in unlimited growth, of the precursor's), among the elements and the incomplete set of compounds, nearly all binary, that were calculated. The face also has to hold over one atom a nm² of each of its foreign elements, even if only in whole ligands, so a solid may be favoured within a window too. Of several, the one that gains most for each of its atoms is named, though another may be more stable. All four functionals put every checked deposition from a halide, a carbonyl or RuO4 too far uphill, by about half of its enthalpy's mean size, so a lack of growth, or etching, may be false even where they agree.", "doubt": "Its outcome depends on steps whose tops weren't found. Any metal from the precursor by itself grows at this compound face's rates, though it would soon cover the face, so such growth may be false. As the precursor lands, a ligand already lets go of much of its hold on the metal, so its binding includes that, and its first barriers aren't those of the whole molecule. Whether a search finds such a form is partly chance, and can make similar precursors' binding differ by over 2 eV. The precursor's carbon has no sink in the model's main runs, so any that stays shuts the face, and limits the growth by assumption. A lack of deposition by the precursor alone, or a window's upper end, is therefore no sign that it's stable. In the other limit, if its carbon can also become graphite with no barrier, which may be too easy, the precursor alone first goes on depositing at 400 °C in rev-vdW-DF2. Only bare C atoms and chains become graphite, so any other fragments can jam the face, and delay that by over 100 K. No calculated solid limits how fast AlH3 can leave, so that volatility is assumed.", "rev-vdW-DF2": {"outcomes": {"50 to 100 °C": "no growth of RuAl, with solid C favoured", "125 °C": "no growth of RuAl, with solid Al2O3 favoured", "150 °C": "no growth of RuAl, with solid Al2O3 favoured; the co-reactant by itself, from the clean face, goes on depositing its own metal", "175 to 350 °C": "the cycles deposit an excess of the co-reactant's metal, with solid Al2O3 favoured; the co-reactant by itself, from the clean face, goes on depositing its own metal", "375 to 400 °C": "unlimited growth, off the film's composition, with solid C favoured; the co-reactant by itself, from the clean face, goes on depositing its own metal", "425 to 475 °C": "unlimited growth, off the film's composition, with solid AlN favoured; the co-reactant by itself, from the clean face, goes on depositing its own metal", "500 to 525 °C": "unlimited growth, off the film's composition, with solid AlN favoured; a dose converts or removes nearly all of the main solid within reach, so the amounts may depend on that assumed depth; the co-reactant by itself, from the clean face, goes on depositing its own metal", "550 to 650 °C": "unlimited growth, off the film's composition, with solid C favoured; a dose converts or removes nearly all of the main solid within reach, so the amounts may depend on that assumed depth; the co-reactant by itself, from the clean face, goes on depositing its own metal"}, "°C": [100, 150, 200, 250, 300, 350, 400], "Ru in a cycle": [0, 0, 0, 0, 0, 0.048, 0.57], "Al in a cycle": [0.0068, 0.45, 14, 230, 2600, 21000, 120000], "Ru from the precursor alone, with no sink for its carbon": [0, 0, 0, 0, 0, 0.011, 0.17], "Ru from the precursor alone, if its residues can form solids, and its carbon graphite, with no barrier": [0, 0, 0, 0, 0, 0.012, 0.17], "atoms from AlH3(N(CH3)3) alone, in one dose after a long exposure of the clean face": [0.0068, 0.37, 12, 230, 2600, 21000, 120000], "still_changing_in_the_last_cycle": "125 °C", "C left in broken ligands by its first dose": [0, 0.0072, 0.11, 1.6, 3.5, 2.2, 1.8], "at_150_°C_where_the_cycles_give_no_growth": {"left_on_each_nm2": {"Al*": 7.1, "H*": 5.6, "AlH3*": 5.4, "Ru(CO)*": 2.9}}}, "r²SCAN+rVV10": {"outcomes": {"50 to 175 °C": "no growth of RuAl, with solid C favoured", "200 °C": "no growth of RuAl, with solid Al2O3 favoured", "225 °C": "no growth of RuAl, with solid Al2O3 favoured; the co-reactant by itself, from the clean face, goes on depositing its own metal", "250 to 375 °C": "the cycles deposit an excess of the co-reactant's metal, with solid Al2O3 favoured; the co-reactant by itself, from the clean face, goes on depositing its own metal", "400 to 450 °C": "unlimited growth, off the film's composition, with solid C favoured; the co-reactant by itself, from the clean face, goes on depositing its own metal", "475 to 525 °C": "unlimited growth, off the film's composition, with solid AlN favoured; the co-reactant by itself, from the clean face, goes on depositing its own metal", "550 °C": "unlimited growth, off the film's composition, with solid AlN favoured; a dose converts or removes nearly all of the main solid within reach, so the amounts may depend on that assumed depth; the co-reactant by itself, from the clean face, goes on depositing its own metal", "575 to 650 °C": "unlimited growth, off the film's composition, with solid C favoured; a dose converts or removes nearly all of the main solid within reach, so the amounts may depend on that assumed depth; the co-reactant by itself, from the clean face, goes on depositing its own metal"}, "°C": [100, 150, 200, 250, 300, 350, 400], "Ru in a cycle": [0, 0, 0, 0, 0, 0.011, 0.15], "Al in a cycle": [0, 0, 0.035, 1.2, 20, 180, 1600], "Ru from the precursor alone, with no sink for its carbon": [0, 0, 0, 0, 0, 0, 0.039], "Ru from the precursor alone, if its residues can form solids, and its carbon graphite, with no barrier": [0, 0, 0, 0, 0, 0, 0.045], "atoms from AlH3(N(CH3)3) alone, in one dose after a long exposure of the clean face": [0, 0, 0.026, 0.91, 18, 180, 1600], "still_changing_in_the_last_cycle": "200 to 225 °C", "C left in broken ligands by its first dose": [0, 0, 0.011, 0.24, 2.1, 3.9, 3.2], "at_225_°C_where_the_cycles_give_no_growth": {"left_on_each_nm2": {"AlH3*": 5.4, "Ru(CO)*": 5.2, "Al*": 4.9, "H*": 0.69}, "most_limiting_step": "Ru(CO)* → Ru* + CO*, in the dose and purge of AlH3(N(CH3)3). Its barrier on the bare face is 1.99 eV. Made ten times faster both ways, it raises the growth a few cycles later from 1.3e-06 to 1.3e-05, the most of 3 tried that pile up no residue. Over the last 20 of 200 more cycles the mean growth is 1.3e-05 with that haste, and 1.3e-06 without. It makes a bare adatom, which real growth may not need."}}, "optB88-vdW": {"outcomes": {"50 to 125 °C": "no growth of RuAl, with solid C favoured", "150 °C": "no growth of RuAl, with solid Al2O3 favoured", "175 to 375 °C": "the cycles deposit an excess of the co-reactant's metal, with solid Al2O3 favoured; the co-reactant by itself, from the clean face, goes on depositing its own metal", "400 °C": "unlimited growth, off the film's composition, with solid C favoured; the co-reactant by itself, from the clean face, goes on depositing its own metal", "425 to 475 °C": "unlimited growth, off the film's composition, with solid AlN favoured; the co-reactant by itself, from the clean face, goes on depositing its own metal", "500 to 525 °C": "unlimited growth, off the film's composition, with solid AlN favoured; a dose converts or removes nearly all of the main solid within reach, so the amounts may depend on that assumed depth; the co-reactant by itself, from the clean face, goes on depositing its own metal", "550 to 650 °C": "unlimited growth, off the film's composition, with solid C favoured; a dose converts or removes nearly all of the main solid within reach, so the amounts may depend on that assumed depth; the co-reactant by itself, from the clean face, goes on depositing its own metal"}, "°C": [100, 150, 200, 250, 300, 350, 400], "Ru in a cycle": [0, 0, 0, 0, 0, 0.038, 0.48], "Al in a cycle": [0.0075, 0.088, 6.5, 110, 1300, 11000, 66000], "Ru from the precursor alone, with no sink for its carbon": [0, 0, 0, 0, 0, 0.0088, 0.13], "Ru from the precursor alone, if its residues can form solids, and its carbon graphite, with no barrier": [0, 0, 0, 0, 0, 0.0097, 0.13], "atoms from AlH3(N(CH3)3) alone, in one dose after a long exposure of the clean face": [0.008, 0.15, 5.8, 110, 1300, 11000, 66000], "still_changing_in_the_last_cycle": "150 °C", "C left in broken ligands by its first dose": [0.014, 0.027, 0.099, 0.97, 2.7, 1.1, 0.54], "at_150_°C_where_the_cycles_give_no_growth": {"left_on_each_nm2": {"H*": 11, "Al*": 6.5, "AlH3*": 5.4, "Ru(CO)*": 2.3}}}, "RPBE": {"outcomes": {"50 to 150 °C": "no growth of RuAl", "175 to 650 °C": "the cycles deposit an excess of the co-reactant's metal; the co-reactant by itself, from the clean face, goes on depositing its own metal"}, "°C": [100, 150, 200, 250, 300, 350, 400], "Ru in a cycle": [0, 0, 0, 0, 0, 0, 0], "Al in a cycle": [0, 0.11, 6.7, 120, 1400, 10000, 51000], "Ru from the precursor alone, with no sink for its carbon": [0, 0, 0, 0, 0, 0, 0], "Ru from the precursor alone, if its residues can form solids, and its carbon graphite, with no barrier": [0, 0, 0, 0, 0, 0, 0], "atoms from AlH3(N(CH3)3) alone, in one dose after a long exposure of the clean face": [0, 0.15, 6.0, 120, 1400, 10000, 51000], "still_changing_in_the_last_cycle": "150 °C", "C left in broken ligands by its first dose": [0, 0, 0, 0, 0, 0, 0], "at_150_°C_where_the_cycles_give_no_growth": {"left_on_each_nm2": {"AlH3*": 5.4, "H*": 5.1, "Al*": 3.6}}}, "rev-vdW-DF2, if every adsorbate crowds every other": {"50 °C": "no growth of RuAl", "75 to 125 °C": "no growth of RuAl, with solid C favoured", "150 °C": "no growth of RuAl, with solid Al2O3 favoured", "175 °C": "no growth of RuAl, with solid Al2O3 favoured; the co-reactant by itself, from the clean face, goes on depositing its own metal", "200 to 375 °C": "the cycles deposit an excess of the co-reactant's metal, with solid Al2O3 favoured; the co-reactant by itself, from the clean face, goes on depositing its own metal", "400 to 425 °C": "unlimited growth, off the film's composition, with solid C favoured; the co-reactant by itself, from the clean face, goes on depositing its own metal", "450 to 500 °C": "unlimited growth, off the film's composition, with solid AlN favoured; the co-reactant by itself, from the clean face, goes on depositing its own metal", "525 to 625 °C": "unlimited growth, off the film's composition, with solid C favoured; the co-reactant by itself, from the clean face, goes on depositing its own metal", "650 °C": "unlimited growth, off the film's composition; the co-reactant by itself, from the clean face, goes on depositing its own metal"}}, "one_simulated_cycle": {"about": "Cycle 100 of rev-vdW-DF2's simulation at 375 °C, on each nm². Only the largest amounts are given.", "doses": [{"dose": "Ru(Me-amd)2(CO)2", "gases_given_off_less_taken_up": {"CH3CHNCH3(g)": 0.32, "CO(g)": 0.23, "Ru(Me-amd)2(CO)2(g)": -0.17, "CH3NCH2(g)": 0.12, "HCN(g)": 0.062, "C2H2(g)": 0.03, "NH3(g)": 0.021}, "left_after_its_purge": {"Al*": 8.4, "Ru(CO)*": 4.5, "Ru(CO)2*": 0.47, "N*": 0.13}, "change_in_solids": {"Al(s)": -0.23, "RuAl6(s)": 0.038}}, {"dose": "AlH3(N(CH3)3)", "gases_given_off_less_taken_up": {"AlH3(N(CH3)3)(g)": -220000, "N(CH3)3(g)": 220000, "AlH3(g)": 170000, "H2(g)": 79000, "NH3(g)": 0.13, "H2O(g)": 0.063, "CH4(g)": 0.063}, "left_after_its_purge": {"Al*": 8.5, "Ru(CO)*": 4.4, "Ru(CO)2*": 0.47}, "change_in_solids": {"Al(s)": 53000, "RuAl6(s)": 0.063}}]}, "simulated_window_up_to_400_°C": {"rev-vdW-DF2": "none", "r²SCAN+rVV10": "none", "optB88-vdW": "none", "RPBE": "none", "agreement": "No functional has one.", "rev-vdW-DF2, if every adsorbate crowds every other": "none", "rev-vdW-DF2, if the steps whose tops weren't found have no barrier": "none"}}